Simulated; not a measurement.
{"formula": "LaI2F", "space_group": "R3m", "property": "refractive index and optical absorption", "method": {"name": "r²SCAN+rVV10 by independent particles, moved to HSE06's gap, without excitons, local fields, phonons or spin–orbit coupling", "program": "dft", "known_error": "In our tests on 54 crystals with direct gaps over 1.2 eV, it missed the refractive index measured below the gap by 3% on average, while Abbe numbers were about a quarter too high, and absorption near the edge was often only half the measured."}, "notes": ["Local fields would lower the index and the absorption most for light polarised perpendicular to its layers. In our tests on four layered semiconductors, that index less the one within the layers was 0.2 to 0.6 too high, so a large birefringence may be half the real one, and a small one many times too small or of the wrong sign. If p, d or f levels of I form a band edge, spin–orbit coupling mixes them, which can brighten a weak or forbidden transition, though not one that parity forbids, and can shrink the spread between polarisations. r²SCAN+rVV10 misplaces the f levels of La, so the transitions from or to them are unreliable.", "The onsets share the error of HSE06's gap. In our tests on 150 semiconductors to which it gave 1 to 4 eV, HSE06 missed the measured gap by 0.3 eV on average, and was up to about 1 eV too narrow in ionic ones.", "The remaining notes are on the crystal's structure and ground state.", "The gap of a halide in r²SCAN+rVV10 is typically 25 to 35% too narrow, by our tests.", "With spin–orbit coupling a gap in r²SCAN+rVV10 is usually too narrow, so it needn't be nearer the real one than the gap without."], "caution": "Some of these results are doubtful; see the notes after them.", "structure": {"cell": {"a": 4.279, "c": 23.621}, "sites": [["La", "3a", 0, 0, 0], ["I", "3a", 0, 0, 0.2391], ["I", "3a", 0, 0, 0.4276], ["F", "3a", 0, 0, 0.6667]], "relaxed_in": "r²SCAN+rVV10", "starting_structure": "a calculated one from the Alexandria database"}, "values": {"refractive_index_at_long_wavelengths": 2.08, "electronic_permittivity": 4.33, "refractive_index_at_589_nm": 2.16, "refractive_index_at_589_nm_by_polarisation": {"across c": 2.14, "along c": 2.2}, "birefringence_at_long_wavelengths": 0.058, "birefringence_at_589_nm": 0.065, "abbe_number": 19, "onset_of_direct_absorption_at_1_per_μm_eV": 3.75, "onset_above_band_gap_eV": 0.04, "onset_of_direct_absorption_at_10_per_μm_eV": 4.26, "direct_absorption_at_589_nm_per_μm": 0, "efficiency_of_an_ideal_solar_cell_0.5_μm_thick_by_direct_absorption_percent": 0.4}, "ground_state": {"method": "r²SCAN+rVV10", "program": "dft", "energy_above_hull_meV_per_atom": 0, "magnetic_order": "none"}, "notes_on_the_results": {"notes": ["Every transition is moved up by 0.72 eV, which makes the least direct gap 3.71 eV, as in HSE06. That is also its band gap.", "The transition across r²SCAN+rVV10's least direct gap, at Γ, is weak: its Kane energy 2|p|²/m is 0.76 eV, as a mean over polarisations (1.1 across c and 0.00 along c). That is summed over the 2 transitions within about 0.03 eV of the lowest. The first transition at that point whose mean Kane energy is 1 eV or more lies 0.14 eV higher.", "Some polarisation reaches 1 per μm at 3.73 eV, and at 3.84 eV all of them do, a spread of 0.10 eV. By axis, it is first reached at 3.73 eV across c and 3.84 eV along c.", "Up to 11 eV, the mean ε₂, smoothed by 0.1 eV, has peaks of 8.0 at 6.8 eV, 3.6 at 8.9 eV and 4.8 at 10.2 eV.", "Spin–orbit coupling, which is left out, narrows the least direct gap by 0.36 eV, and may move the onsets by as much."]}, "run_times": {"this_property": ["HSE06 single point with band energies (4 atoms, 81 k-points, bands at 3 k-points): 14 s on 16 vCPUs (Intel Xeon).", "r²SCAN+rVV10 single point with independent-particle optics (4 atoms, 196 k-points, 61 bands, k·p interpolation between the k-points): 38 s on 4 vCPUs (Intel Xeon).", "r²SCAN+rVV10 single point with independent-particle optics (4 atoms, 196 k-points, 1 k-point for the optics, 22 empty bands): 27 s on 4 vCPUs (Intel Xeon).", "Together these used 8.1 vCPU-minutes."]}}